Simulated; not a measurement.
{"material": "amorphous La₂O₃ on GaN", "family": "amorphous insulators on GaN and silicon carbide", "design": {"channel": "GaN", "host": "La", "guest": null, "share": 0.3, "nitrogen": 0}, "what": "one periodic stack of amorphous La₂O₃ and GaN(0001), with two interfaces", "formula": "Ga120La38H18N120O66", "method": "Quenched from the melt with the learned potential PET-MAD, and partly relaxed in r²SCAN with the channel's inner planes held. The barriers use this stack's line-up, HSE06 edges for the channel, and dielectric-dependent PBE0 edges for the vibrating glass. The channel is two mirrored halves, whose backs are capped with hydrogen and face each other across a gap.", "check_against_measurements": {"summary": "Barriers for holes were compared with 18 photoemission values from three groups, mostly of simple oxides on GaN. A change of insulator within one group's values was 0.63 eV off, against 1.03 eV for predicting no change, but among the metal oxides alone it was hardly better than predicting no change. Barriers for electrons failed the same check (1.6 eV off, no better than no change), and oxynitrides, the interface's own dipole and the other properties are unchecked.", "properties": {"barrier for holes": {"bar": "missed, with an error in a change of 0.63 eV, where 0.5 was allowed and predicting no change gives 1.03", "least_change_taken_as_resolved": "0.65 eV"}}, "failed": {"barrier for electrons": "an error in a change of 1.63 eV, against a bar of 0.50 and 1.60 for predicting no change"}}, "caveats": ["The hybrid's gaps of these glasses can miss those of real films by about 2 eV either way. Silica's is 9.9 eV against a measured 8.9 (Afanas'ev and Stesmans, 2000), and MgO's barriers on GaN are 2.3 eV for holes and 0.1 for electrons, against a measured 1.2 and 2.8 (Supardan and colleagues, 2019)."], "caution": "Some of these results are doubtful; see the notes after them.", "against_photoemission": "In this design's mean, the barrier for holes is 0.65 eV below one group's measured value.", "quench_ps": 13.8, "barriers_ev": {"electrons": 1.38, "holes": 0.532}, "r2scan_gap_at_one_k_point_ev": 2.399, "largest_force_left_ev_angstrom": 0.056, "structure_from_learned_potential": {"lattice_angstrom": [[9.567, 5.524, 0.0], [-9.567, 5.524, 0.0], [0.0, 0.0, 47.24]], "sites_fractional": [["Ga", 0.008, 0.5006, 0.5934], ["Ga", 0.1673, 0.8342, 0.5961], ["Ga", 0.9959, 0.9922, 0.5937], ["Ga", 0.1703, 0.3257, 0.5953], ["Ga", 0.3383, 0.6659, 0.5971], ["Ga", 0.3538, 0.1702, 0.5937], ["Ga", 0.5021, 0.5014, 0.5844], ["Ga", 0.6682, 0.8304, 0.5948], ["Ga", 0.5019, 0.9971, 0.5935], ["Ga", 0.6777, 0.3594, 0.5928], ["Ga", 0.8237, 0.649, 0.5929], ["Ga", 0.8361, 0.1708, 0.5965], ["N", 0.175, 0.6701, 0.5818], ["N", 0.3352, 0.997, 0.5801], ["N", 0.1739, 0.1599, 0.5818], ["N", 0.3323, 0.4979, 0.5808], ["N", 0.5028, 0.8296, 0.5807], ["N", 0.5067, 0.338, 0.5777], ["N", 0.6697, 0.6676, 0.5785], ["N", 0.8321, 0.0018, 0.5812], ["N", 0.6693, 0.1779, 0.583], ["N", 0.8477, 0.5017, 0.5771], ["N", 0.9939, 0.8227, 0.5816], ["N", 0.0058, 0.3304, 0.5812], ["Ga", 0.168, 0.6678, 0.5399], ["Ga", 0.333, 0.9988, 0.5391], ["Ga", 0.1676, 0.1657, 0.5397], ["Ga", 0.3302, 0.5001, 0.5384], ["Ga", 0.4999, 0.8321, 0.5394], ["Ga", 0.5004, 0.3315, 0.5367], ["Ga", 0.6695, 0.6696, 0.5373], ["Ga", 0.833, 0.0007, 0.5396], ["Ga", 0.6676, 0.1683, 0.54], ["Ga", 0.8354, 0.5002, 0.5373], ["Ga", 1.0, 0.8318, 0.5396], ["Ga", 0.0, 0.3325, 0.5396], ["N", 0.0, 0.5, 0.5254], ["N", 0.1667, 0.8333, 0.5254], ["N", 0.0, 0.0, 0.5254], ["N", 0.1667, 0.3333, 0.5254], ["N", 0.3333, 0.6667, 0.5254], ["N", 0.3333, 0.1667, 0.5254], ["N", 0.5, 0.5, 0.5254], ["N", 0.6667, 0.8333, 0.5254], ["N", 0.5, 0.0, 0.5254], ["N", 0.6667, 0.3333, 0.5254], ["N", 0.8333, 0.6667, 0.5254], ["N", 0.8333, 0.1667, 0.5254], ["Ga", 0.0, 0.5, 0.484], ["Ga", 0.1667, 0.8333, 0.484], ["Ga", 0.0, 0.0, 0.484], ["Ga", 0.1667, 0.3333, 0.484], ["Ga", 0.3333, 0.6667, 0.484], ["Ga", 0.3333, 0.1667, 0.484], ["Ga", 0.5, 0.5, 0.484], ["Ga", 0.6667, 0.8333, 0.484], ["Ga", 0.5, 0.0, 0.484], ["Ga", 0.6667, 0.3333, 0.484], ["Ga", 0.8333, 0.6667, 0.484], ["Ga", 0.8333, 0.1667, 0.484], ["N", 0.1667, 0.6667, 0.4704], ["N", 0.3333, 1.0, 0.4704], ["N", 0.1667, 0.1667, 0.4704], ["N", 0.3333, 0.5, 0.4704], ["N", 0.5, 0.8333, 0.4704], ["N", 0.5, 0.3333, 0.4704], ["N", 0.6667, 0.6667, 0.4704], ["N", 0.8333, 1.0, 0.4704], ["N", 0.6667, 0.1667, 0.4704], ["N", 0.8333, 0.5, 0.4704], ["N", 0.0, 0.8333, 0.4704], ["N", 1.0, 0.3333, 0.4704], ["Ga", 0.1667, 0.6667, 0.429], ["Ga", 0.3333, 1.0, 0.429], ["Ga", 0.1667, 0.1667, 0.429], ["Ga", 0.3333, 0.5, 0.429], ["Ga", 0.5, 0.8333, 0.429], ["Ga", 0.5, 0.3333, 0.429], ["Ga", 0.6667, 0.6667, 0.429], ["Ga", 0.8333, 1.0, 0.429], ["Ga", 0.6667, 0.1667, 0.429], ["Ga", 0.8333, 0.5, 0.429], ["Ga", 0.0, 0.8333, 0.429], ["Ga", 1.0, 0.3333, 0.429], ["N", 0.0, 0.5, 0.4155], ["N", 0.1667, 0.8333, 0.4155], ["N", 0.0, 0.0, 0.4155], ["N", 0.1667, 0.3333, 0.4155], ["N", 0.3333, 0.6667, 0.4155], ["N", 0.3333, 0.1667, 0.4155], ["N", 0.5, 0.5, 0.4155], ["N", 0.6667, 0.8333, 0.4155], ["N", 0.5, 0.0, 0.4155], ["N", 0.6667, 0.3333, 0.4155], ["N", 0.8333, 0.6667, 0.4155], ["N", 0.8333, 0.1667, 0.4155], ["Ga", 0.0, 0.5, 0.374], ["Ga", 0.1667, 0.8333, 0.374], ["Ga", 0.0, 0.0, 0.374], ["Ga", 0.1667, 0.3333, 0.374], ["Ga", 0.3333, 0.6667, 0.374], ["Ga", 0.3333, 0.1667, 0.374], ["Ga", 0.5, 0.5, 0.374], ["Ga", 0.6667, 0.8333, 0.374], ["Ga", 0.5, 0.0, 0.374], ["Ga", 0.6667, 0.3333, 0.374], ["Ga", 0.8333, 0.6667, 0.374], ["Ga", 0.8333, 0.1667, 0.374], ["N", 0.1667, 0.6667, 0.3605], ["N", 0.3333, 1.0, 0.3605], ["N", 0.1667, 0.1667, 0.3605], ["N", 0.3333, 0.5, 0.3605], ["N", 0.5, 0.8333, 0.3605], ["N", 0.5, 0.3333, 0.3605], ["N", 0.6667, 0.6667, 0.3605], ["N", 0.8333, 1.0, 0.3605], ["N", 0.6667, 0.1667, 0.3605], ["N", 0.8333, 0.5, 0.3605], ["N", 0.0, 0.8333, 0.3605], ["N", 1.0, 0.3333, 0.3605], ["H", 0.3333, 1.0, 0.3389], ["H", 0.1667, 0.1667, 0.3389], ["H", 0.3333, 0.5, 0.3389], ["H", 0.5, 0.8333, 0.3389], ["H", 0.6667, 0.6667, 0.3389], ["H", 0.6667, 0.1667, 0.3389], ["H", 0.8333, 0.5, 0.3389], ["H", 0.0, 0.8333, 0.3389], ["H", 1.0, 0.3333, 0.3389], ["Ga", 0.0027, 0.5046, 0.0012], ["Ga", 0.1705, 0.8334, 0.0003], ["Ga", 0.0032, 0.9976, 0.9981], ["Ga", 0.1692, 0.3334, 0.0001], ["Ga", 0.3296, 0.6664, 0.9986], ["Ga", 0.3329, 0.1634, 0.0083], ["Ga", 0.4992, 0.5002, 0.9978], ["Ga", 0.6653, 0.8302, 0.9997], ["Ga", 0.5032, 0.0026, 0.9975], ["Ga", 0.67, 0.3312, 0.0084], ["Ga", 0.8267, 0.663, 0.9993], ["Ga", 0.8382, 0.1666, 0.9977], ["N", 0.1689, 0.6686, 0.0147], ["N", 0.3376, 0.9998, 0.0144], ["N", 0.1666, 0.1648, 0.014], ["N", 0.3352, 0.5008, 0.013], ["N", 0.4987, 0.8349, 0.0123], ["N", 0.5013, 0.3332, 0.0131], ["N", 0.6625, 0.6625, 0.0138], ["N", 0.8361, 0.9994, 0.0123], ["N", 0.6709, 0.1646, 0.0136], ["N", 0.833, 0.5004, 0.0147], ["N", 0.9988, 0.8295, 0.0125], ["N", 0.001, 0.3337, 0.013], ["Ga", 0.1679, 0.6671, 0.0553], ["Ga", 0.334, 0.9974, 0.056], ["Ga", 0.1639, 0.1661, 0.0559], ["Ga", 0.3338, 0.501, 0.0544], ["Ga", 0.4995, 0.8329, 0.054], ["Ga", 0.5003, 0.3357, 0.0566], ["Ga", 0.6663, 0.6665, 0.0548], ["Ga", 0.8336, 0.9997, 0.0541], ["Ga", 0.6674, 0.1634, 0.0556], ["Ga", 0.8359, 0.5028, 0.0562], ["Ga", 0.9998, 0.833, 0.0542], ["Ga", 0.9996, 0.333, 0.0545], ["N", 0.0, 0.5, 0.0685], ["N", 0.1667, 0.8333, 0.0685], ["N", 0.0, 0.0, 0.0685], ["N", 0.1667, 0.3333, 0.0685], ["N", 0.3333, 0.6667, 0.0685], ["N", 0.3333, 0.1667, 0.0685], ["N", 0.5, 0.5, 0.0685], ["N", 0.6667, 0.8333, 0.0685], ["N", 0.5, 0.0, 0.0685], ["N", 0.6667, 0.3333, 0.0685], ["N", 0.8333, 0.6667, 0.0685], ["N", 0.8333, 0.1667, 0.0685], ["Ga", 0.0, 0.5, 0.11], ["Ga", 0.1667, 0.8333, 0.11], ["Ga", 0.0, 0.0, 0.11], ["Ga", 0.1667, 0.3333, 0.11], ["Ga", 0.3333, 0.6667, 0.11], ["Ga", 0.3333, 0.1667, 0.11], ["Ga", 0.5, 0.5, 0.11], ["Ga", 0.6667, 0.8333, 0.11], ["Ga", 0.5, 0.0, 0.11], ["Ga", 0.6667, 0.3333, 0.11], ["Ga", 0.8333, 0.6667, 0.11], ["Ga", 0.8333, 0.1667, 0.11], ["N", 0.1667, 0.6667, 0.1235], ["N", 0.3333, 1.0, 0.1235], ["N", 0.1667, 0.1667, 0.1235], ["N", 0.3333, 0.5, 0.1235], ["N", 0.5, 0.8333, 0.1235], ["N", 0.5, 0.3333, 0.1235], ["N", 0.6667, 0.6667, 0.1235], ["N", 0.8333, 1.0, 0.1235], ["N", 0.6667, 0.1667, 0.1235], ["N", 0.8333, 0.5, 0.1235], ["N", 0.0, 0.8333, 0.1235], ["N", 1.0, 0.3333, 0.1235], ["Ga", 0.1667, 0.6667, 0.1649], ["Ga", 0.3333, 1.0, 0.1649], ["Ga", 0.1667, 0.1667, 0.1649], ["Ga", 0.3333, 0.5, 0.1649], ["Ga", 0.5, 0.8333, 0.1649], ["Ga", 0.5, 0.3333, 0.1649], ["Ga", 0.6667, 0.6667, 0.1649], ["Ga", 0.8333, 1.0, 0.1649], ["Ga", 0.6667, 0.1667, 0.1649], ["Ga", 0.8333, 0.5, 0.1649], ["Ga", 0.0, 0.8333, 0.1649], ["Ga", 1.0, 0.3333, 0.1649], ["N", 0.0, 0.5, 0.1785], ["N", 0.1667, 0.8333, 0.1785], ["N", 0.0, 0.0, 0.1785], ["N", 0.1667, 0.3333, 0.1785], ["N", 0.3333, 0.6667, 0.1785], ["N", 0.3333, 0.1667, 0.1785], ["N", 0.5, 0.5, 0.1785], ["N", 0.6667, 0.8333, 0.1785], ["N", 0.5, 0.0, 0.1785], ["N", 0.6667, 0.3333, 0.1785], ["N", 0.8333, 0.6667, 0.1785], ["N", 0.8333, 0.1667, 0.1785], ["Ga", 0.0, 0.5, 0.2199], ["Ga", 0.1667, 0.8333, 0.2199], ["Ga", 0.0, 0.0, 0.2199], ["Ga", 0.1667, 0.3333, 0.2199], ["Ga", 0.3333, 0.6667, 0.2199], ["Ga", 0.3333, 0.1667, 0.2199], ["Ga", 0.5, 0.5, 0.2199], ["Ga", 0.6667, 0.8333, 0.2199], ["Ga", 0.5, 0.0, 0.2199], ["Ga", 0.6667, 0.3333, 0.2199], ["Ga", 0.8333, 0.6667, 0.2199], ["Ga", 0.8333, 0.1667, 0.2199], ["N", 0.1667, 0.6667, 0.2335], ["N", 0.3333, 1.0, 0.2335], ["N", 0.1667, 0.1667, 0.2335], ["N", 0.3333, 0.5, 0.2335], ["N", 0.5, 0.8333, 0.2335], ["N", 0.5, 0.3333, 0.2335], ["N", 0.6667, 0.6667, 0.2335], ["N", 0.8333, 1.0, 0.2335], ["N", 0.6667, 0.1667, 0.2335], ["N", 0.8333, 0.5, 0.2335], ["N", 0.0, 0.8333, 0.2335], ["N", 1.0, 0.3333, 0.2335], ["H", 0.3333, 1.0, 0.2551], ["H", 0.1667, 0.1667, 0.2551], ["H", 0.3333, 0.5, 0.2551], ["H", 0.5, 0.8333, 0.2551], ["H", 0.6667, 0.6667, 0.2551], ["H", 0.6667, 0.1667, 0.2551], ["H", 0.8333, 0.5, 0.2551], ["H", 0.0, 0.8333, 0.2551], ["H", 1.0, 0.3333, 0.2551], ["O", 0.9516, 0.6792, 0.8431], ["La", 0.4549, 0.3126, 0.7162], ["La", 0.0039, 0.7099, 0.9361], ["O", 0.5213, 0.6701, 0.8516], ["La", 0.8208, 0.9818, 0.6614], ["La", 0.0273, 0.8867, 0.8716], ["O", 0.8022, 0.6335, 0.9611], ["La", 0.6056, 0.9051, 0.8645], ["O", 0.4983, 0.2031, 0.9138], ["O", 0.8417, 0.3728, 0.6842], ["O", 0.1559, 0.6997, 0.7985], ["La", 0.0768, 0.4015, 0.6637], ["O", 0.4923, 0.4767, 0.959], ["O", 0.2775, 0.4645, 0.9073], ["O", 0.9008, 0.8921, 0.7596], ["O", 0.7213, 0.5104, 0.6233], ["O", 0.8244, 0.6494, 0.8976], ["O", 0.3482, 0.7541, 0.7375], ["O", 0.6611, 0.5186, 0.6893], ["O", 0.5074, 0.983, 0.6317], ["La", 0.0968, 0.0232, 0.7254], ["O", 0.2003, 0.8553, 0.9623], ["O", 0.1604, 0.9699, 0.9105], ["La", 0.2351, 0.7839, 0.8468], ["O", 0.2942, 0.1012, 0.6961], ["O", 0.7185, 0.6533, 0.8061], ["O", 0.5423, 0.0319, 0.6875], ["La", 0.3512, 0.9327, 0.924], ["O", 0.3129, 0.5346, 0.7904], ["La", 0.4684, 0.6518, 0.9327], ["O", 0.7706, 0.0153, 0.8255], ["O", 0.1721, 0.3187, 0.9618], ["La", 0.5355, 0.7091, 0.7995], ["O", 0.1735, 0.9016, 0.7579], ["O", 0.8338, 0.402, 0.9161], ["O", 0.0297, 0.108, 0.6857], ["O", 0.9703, 0.7664, 0.7039], ["O", 0.8277, 0.1732, 0.6362], ["La", 0.9119, 0.4799, 0.8708], ["La", 0.7558, 0.682, 0.728], ["La", 0.902, 0.5955, 0.6644], ["O", 0.0052, 0.5325, 0.9635], ["O", 0.1283, 0.6253, 0.6847], ["La", 0.6478, 0.4592, 0.9275], ["O", 0.6006, 0.9156, 0.7726], ["O", 0.3118, 0.6543, 0.9595], ["O", 0.4633, 0.1418, 0.8014], ["O", 0.262, 0.2415, 0.7503], ["O", 0.8391, 0.1675, 0.9586], ["O", 0.4286, 0.3684, 0.824], ["La", 0.0788, 0.4515, 0.7981], ["O", 0.4444, 0.8516, 0.8227], ["O", 0.3555, 0.4545, 0.6946], ["La", 0.8387, 0.9647, 0.9326], ["O", 0.4251, 0.2045, 0.6307], ["La", 0.3083, 0.5027, 0.7402], ["La", 0.3666, 0.9067, 0.7798], ["O", 0.4124, 0.9774, 0.8717], ["La", 0.9749, 0.7652, 0.7942], ["La", 0.8556, 0.063, 0.7787], ["O", 0.0039, 0.1875, 0.9098], ["La", 0.2112, 0.2006, 0.925], ["La", 0.63, 0.1952, 0.6543], ["La", 0.6897, 0.1626, 0.9227], ["La", 0.8231, 0.3274, 0.7345], ["O", 0.6516, 0.783, 0.6948], ["O", 0.5774, 0.9001, 0.9123], ["La", 0.4407, 0.21, 0.8651], ["O", 0.1839, 0.3168, 0.6339], ["O", 0.0646, 0.2135, 0.8089], ["La", 0.3281, 0.8249, 0.6613], ["O", 0.6925, 0.3795, 0.8408], ["O", 0.5164, 0.439, 0.8859], ["O", 0.0227, 0.0039, 0.9593], ["O", 0.8051, 0.1127, 0.7328], ["O", 0.5407, 0.5343, 0.7538], ["O", 0.6605, 0.8118, 0.9614], ["O", 0.9963, 0.4994, 0.632], ["La", 0.3156, 0.4475, 0.8603], ["O", 0.9813, 0.9778, 0.6322], ["La", 0.5873, 0.9194, 0.7225], ["La", 0.6653, 0.1628, 0.8216], ["La", 0.6912, 0.5969, 0.8549], ["La", 0.6194, 0.4188, 0.7873], ["La", 0.253, 0.1776, 0.8001], ["O", 0.8313, 0.2789, 0.7882], ["La", 0.0732, 0.4144, 0.9344], ["O", 0.3452, 0.6499, 0.6364], ["O", 0.6708, 0.7892, 0.6325], ["O", 0.1739, 0.8556, 0.6351], ["La", 0.5285, 0.5937, 0.6614], ["O", 0.082, 0.4343, 0.8501], ["O", 0.0759, 0.4593, 0.7462], ["La", 0.9646, 0.1657, 0.8583], ["O", 0.5158, 0.046, 0.9601], ["O", 0.8438, 0.9264, 0.8783], ["O", 0.1609, 0.9517, 0.8273], ["O", 0.6042, 0.2926, 0.7461], ["La", 0.1999, 0.1149, 0.6528], ["O", 0.8694, 0.5806, 0.7581], ["La", 0.1045, 0.6849, 0.7313], ["O", 0.7616, 0.18, 0.8704], ["O", 0.1268, 0.691, 0.893], ["O", 0.2174, 0.199, 0.8698]]}, "structure_after_r2scan": {"lattice_angstrom": [[9.567, 5.524, 0.0], [-9.567, 5.524, 0.0], [0.0, 0.0, 47.24]], "sites_fractional": [["Ga", 0.0067, 0.5031, 0.5942], ["Ga", 0.165, 0.8366, 0.5958], ["Ga", 0.9923, 0.9934, 0.594], ["Ga", 0.1689, 0.3303, 0.5956], ["Ga", 0.3363, 0.6699, 0.5973], ["Ga", 0.3499, 0.1711, 0.5942], ["Ga", 0.5029, 0.5024, 0.5863], ["Ga", 0.6659, 0.8315, 0.5946], ["Ga", 0.5008, 0.9997, 0.5939], ["Ga", 0.6773, 0.3603, 0.592], ["Ga", 0.8221, 0.65, 0.5927], ["Ga", 0.8336, 0.1738, 0.5965], ["N", 0.173, 0.6724, 0.5816], ["N", 0.3339, 0.9994, 0.5802], ["N", 0.1711, 0.1623, 0.5822], ["N", 0.3337, 0.5015, 0.5813], ["N", 0.5011, 0.8325, 0.5806], ["N", 0.5043, 0.3382, 0.5778], ["N", 0.6686, 0.669, 0.5785], ["N", 0.8297, 0.0038, 0.5811], ["N", 0.6675, 0.1789, 0.5824], ["N", 0.8474, 0.5039, 0.5769], ["N", 0.9919, 0.825, 0.5815], ["N", 0.0043, 0.3332, 0.5813], ["Ga", 0.1677, 0.668, 0.5401], ["Ga", 0.333, 0.9992, 0.5393], ["Ga", 0.1673, 0.166, 0.5402], ["Ga", 0.331, 0.5006, 0.5389], ["Ga", 0.4996, 0.8326, 0.5396], ["Ga", 0.5001, 0.332, 0.5372], ["Ga", 0.6688, 0.6691, 0.5376], ["Ga", 0.8326, 0.0011, 0.5397], ["Ga", 0.6672, 0.1683, 0.54], ["Ga", 0.8357, 0.5006, 0.5373], ["Ga", 0.9995, 0.832, 0.5397], ["Ga", 0.9999, 0.3331, 0.5399], ["N", 0.0, 0.5, 0.5254], ["N", 0.1667, 0.8333, 0.5254], ["N", 0.0, 0.0, 0.5254], ["N", 0.1667, 0.3333, 0.5254], ["N", 0.3333, 0.6667, 0.5254], ["N", 0.3333, 0.1667, 0.5254], ["N", 0.5, 0.5, 0.5254], ["N", 0.6667, 0.8333, 0.5254], ["N", 0.5, 0.0, 0.5254], ["N", 0.6667, 0.3333, 0.5254], ["N", 0.8333, 0.6667, 0.5254], ["N", 0.8333, 0.1667, 0.5254], ["Ga", 0.0, 0.5, 0.484], ["Ga", 0.1667, 0.8333, 0.484], ["Ga", 0.0, 0.0, 0.484], ["Ga", 0.1667, 0.3333, 0.484], ["Ga", 0.3333, 0.6667, 0.484], ["Ga", 0.3333, 0.1667, 0.484], ["Ga", 0.5, 0.5, 0.484], ["Ga", 0.6667, 0.8333, 0.484], ["Ga", 0.5, 0.0, 0.484], ["Ga", 0.6667, 0.3333, 0.484], ["Ga", 0.8333, 0.6667, 0.484], ["Ga", 0.8333, 0.1667, 0.484], ["N", 0.1667, 0.6667, 0.4704], ["N", 0.3333, 1.0, 0.4704], ["N", 0.1667, 0.1667, 0.4704], ["N", 0.3333, 0.5, 0.4704], ["N", 0.5, 0.8333, 0.4704], ["N", 0.5, 0.3333, 0.4704], ["N", 0.6667, 0.6667, 0.4704], ["N", 0.8333, 1.0, 0.4704], ["N", 0.6667, 0.1667, 0.4704], ["N", 0.8333, 0.5, 0.4704], ["N", 0.0, 0.8333, 0.4704], ["N", 1.0, 0.3333, 0.4704], ["Ga", 0.1667, 0.6667, 0.429], ["Ga", 0.3333, 1.0, 0.429], ["Ga", 0.1667, 0.1667, 0.429], ["Ga", 0.3333, 0.5, 0.429], ["Ga", 0.5, 0.8333, 0.429], ["Ga", 0.5, 0.3333, 0.429], ["Ga", 0.6667, 0.6667, 0.429], ["Ga", 0.8333, 1.0, 0.429], ["Ga", 0.6667, 0.1667, 0.429], ["Ga", 0.8333, 0.5, 0.429], ["Ga", 0.0, 0.8333, 0.429], ["Ga", 1.0, 0.3333, 0.429], ["N", 0.0, 0.5, 0.4155], ["N", 0.1667, 0.8333, 0.4155], ["N", 0.0, 0.0, 0.4155], ["N", 0.1667, 0.3333, 0.4155], ["N", 0.3333, 0.6667, 0.4155], ["N", 0.3333, 0.1667, 0.4155], ["N", 0.5, 0.5, 0.4155], ["N", 0.6667, 0.8333, 0.4155], ["N", 0.5, 0.0, 0.4155], ["N", 0.6667, 0.3333, 0.4155], ["N", 0.8333, 0.6667, 0.4155], ["N", 0.8333, 0.1667, 0.4155], ["Ga", 0.0, 0.5, 0.374], ["Ga", 0.1667, 0.8333, 0.374], ["Ga", 0.0, 0.0, 0.374], ["Ga", 0.1667, 0.3333, 0.374], ["Ga", 0.3333, 0.6667, 0.374], ["Ga", 0.3333, 0.1667, 0.374], ["Ga", 0.5, 0.5, 0.374], ["Ga", 0.6667, 0.8333, 0.374], ["Ga", 0.5, 0.0, 0.374], ["Ga", 0.6667, 0.3333, 0.374], ["Ga", 0.8333, 0.6667, 0.374], ["Ga", 0.8333, 0.1667, 0.374], ["N", 0.1667, 0.6667, 0.3605], ["N", 0.3333, 1.0, 0.3605], ["N", 0.1667, 0.1667, 0.3605], ["N", 0.3333, 0.5, 0.3605], ["N", 0.5, 0.8333, 0.3605], ["N", 0.5, 0.3333, 0.3605], ["N", 0.6667, 0.6667, 0.3605], ["N", 0.8333, 1.0, 0.3605], ["N", 0.6667, 0.1667, 0.3605], ["N", 0.8333, 0.5, 0.3605], ["N", 0.0, 0.8333, 0.3605], ["N", 1.0, 0.3333, 0.3605], ["H", 0.3333, 1.0, 0.3389], ["H", 0.1667, 0.1667, 0.3389], ["H", 0.3333, 0.5, 0.3389], ["H", 0.5, 0.8333, 0.3389], ["H", 0.6667, 0.6667, 0.3389], ["H", 0.6667, 0.1667, 0.3389], ["H", 0.8333, 0.5, 0.3389], ["H", 0.0, 0.8333, 0.3389], ["H", 1.0, 0.3333, 0.3389], ["Ga", 0.9999, 0.5078, 0.0015], ["Ga", 0.1682, 0.833, 0.0002], ["Ga", 0.9946, 0.99, 0.9983], ["Ga", 0.1653, 0.3323, 0.999], ["Ga", 0.3265, 0.6656, 0.9989], ["Ga", 0.3306, 0.1627, 0.0066], ["Ga", 0.4944, 0.5021, 0.9967], ["Ga", 0.6625, 0.8321, 0.9984], ["Ga", 0.4995, 0.0058, 0.997], ["Ga", 0.6666, 0.3311, 0.0073], ["Ga", 0.821, 0.6594, 0.0006], ["Ga", 0.8349, 0.1686, 0.9979], ["N", 0.1677, 0.6699, 0.0151], ["N", 0.3343, 0.9999, 0.0147], ["N", 0.1622, 0.1618, 0.013], ["N", 0.3306, 0.4989, 0.0131], ["N", 0.4963, 0.8368, 0.0117], ["N", 0.4982, 0.3346, 0.0125], ["N", 0.6574, 0.6642, 0.0137], ["N", 0.8322, 0.0002, 0.0124], ["N", 0.6678, 0.1651, 0.0139], ["N", 0.8294, 0.4984, 0.0156], ["N", 0.9951, 0.8253, 0.0133], ["N", 0.9993, 0.3359, 0.0128], ["Ga", 0.1678, 0.6675, 0.0553], ["Ga", 0.3337, 0.9978, 0.0556], ["Ga", 0.1636, 0.1659, 0.0551], ["Ga", 0.333, 0.5005, 0.0541], ["Ga", 0.4994, 0.8335, 0.0535], ["Ga", 0.4998, 0.3357, 0.0558], ["Ga", 0.6651, 0.6668, 0.0545], ["Ga", 0.8328, 0.9996, 0.0538], ["Ga", 0.6671, 0.1639, 0.0553], ["Ga", 0.835, 0.5019, 0.0563], ["Ga", 0.9996, 0.8324, 0.0544], ["Ga", 0.9996, 0.3334, 0.0541], ["N", 0.0, 0.5, 0.0685], ["N", 0.1667, 0.8333, 0.0685], ["N", 0.0, 0.0, 0.0685], ["N", 0.1667, 0.3333, 0.0685], ["N", 0.3333, 0.6667, 0.0685], ["N", 0.3333, 0.1667, 0.0685], ["N", 0.5, 0.5, 0.0685], ["N", 0.6667, 0.8333, 0.0685], ["N", 0.5, 0.0, 0.0685], ["N", 0.6667, 0.3333, 0.0685], ["N", 0.8333, 0.6667, 0.0685], ["N", 0.8333, 0.1667, 0.0685], ["Ga", 0.0, 0.5, 0.11], ["Ga", 0.1667, 0.8333, 0.11], ["Ga", 0.0, 0.0, 0.11], ["Ga", 0.1667, 0.3333, 0.11], ["Ga", 0.3333, 0.6667, 0.11], ["Ga", 0.3333, 0.1667, 0.11], ["Ga", 0.5, 0.5, 0.11], ["Ga", 0.6667, 0.8333, 0.11], ["Ga", 0.5, 0.0, 0.11], ["Ga", 0.6667, 0.3333, 0.11], ["Ga", 0.8333, 0.6667, 0.11], ["Ga", 0.8333, 0.1667, 0.11], ["N", 0.1667, 0.6667, 0.1235], ["N", 0.3333, 1.0, 0.1235], ["N", 0.1667, 0.1667, 0.1235], ["N", 0.3333, 0.5, 0.1235], ["N", 0.5, 0.8333, 0.1235], ["N", 0.5, 0.3333, 0.1235], ["N", 0.6667, 0.6667, 0.1235], ["N", 0.8333, 1.0, 0.1235], ["N", 0.6667, 0.1667, 0.1235], ["N", 0.8333, 0.5, 0.1235], ["N", 0.0, 0.8333, 0.1235], ["N", 1.0, 0.3333, 0.1235], ["Ga", 0.1667, 0.6667, 0.1649], ["Ga", 0.3333, 1.0, 0.1649], ["Ga", 0.1667, 0.1667, 0.1649], ["Ga", 0.3333, 0.5, 0.1649], ["Ga", 0.5, 0.8333, 0.1649], ["Ga", 0.5, 0.3333, 0.1649], ["Ga", 0.6667, 0.6667, 0.1649], ["Ga", 0.8333, 1.0, 0.1649], ["Ga", 0.6667, 0.1667, 0.1649], ["Ga", 0.8333, 0.5, 0.1649], ["Ga", 0.0, 0.8333, 0.1649], ["Ga", 1.0, 0.3333, 0.1649], ["N", 0.0, 0.5, 0.1785], ["N", 0.1667, 0.8333, 0.1785], ["N", 0.0, 0.0, 0.1785], ["N", 0.1667, 0.3333, 0.1785], ["N", 0.3333, 0.6667, 0.1785], ["N", 0.3333, 0.1667, 0.1785], ["N", 0.5, 0.5, 0.1785], ["N", 0.6667, 0.8333, 0.1785], ["N", 0.5, 0.0, 0.1785], ["N", 0.6667, 0.3333, 0.1785], ["N", 0.8333, 0.6667, 0.1785], ["N", 0.8333, 0.1667, 0.1785], ["Ga", 0.0, 0.5, 0.2199], ["Ga", 0.1667, 0.8333, 0.2199], ["Ga", 0.0, 0.0, 0.2199], ["Ga", 0.1667, 0.3333, 0.2199], ["Ga", 0.3333, 0.6667, 0.2199], ["Ga", 0.3333, 0.1667, 0.2199], ["Ga", 0.5, 0.5, 0.2199], ["Ga", 0.6667, 0.8333, 0.2199], ["Ga", 0.5, 0.0, 0.2199], ["Ga", 0.6667, 0.3333, 0.2199], ["Ga", 0.8333, 0.6667, 0.2199], ["Ga", 0.8333, 0.1667, 0.2199], ["N", 0.1667, 0.6667, 0.2335], ["N", 0.3333, 1.0, 0.2335], ["N", 0.1667, 0.1667, 0.2335], ["N", 0.3333, 0.5, 0.2335], ["N", 0.5, 0.8333, 0.2335], ["N", 0.5, 0.3333, 0.2335], ["N", 0.6667, 0.6667, 0.2335], ["N", 0.8333, 1.0, 0.2335], ["N", 0.6667, 0.1667, 0.2335], ["N", 0.8333, 0.5, 0.2335], ["N", 0.0, 0.8333, 0.2335], ["N", 1.0, 0.3333, 0.2335], ["H", 0.3333, 1.0, 0.2551], ["H", 0.1667, 0.1667, 0.2551], ["H", 0.3333, 0.5, 0.2551], ["H", 0.5, 0.8333, 0.2551], ["H", 0.6667, 0.6667, 0.2551], ["H", 0.6667, 0.1667, 0.2551], ["H", 0.8333, 0.5, 0.2551], ["H", 0.0, 0.8333, 0.2551], ["H", 1.0, 0.3333, 0.2551], ["O", 0.9337, 0.7026, 0.8444], ["La", 0.434, 0.3279, 0.7162], ["La", 0.986, 0.731, 0.9386], ["O", 0.5027, 0.6905, 0.8519], ["La", 0.8067, 0.9891, 0.6607], ["La", 0.0212, 0.9146, 0.8725], ["O", 0.7801, 0.6127, 0.9636], ["La", 0.5826, 0.925, 0.864], ["O", 0.4832, 0.2194, 0.9134], ["O", 0.8273, 0.3867, 0.6841], ["O", 0.1347, 0.7222, 0.7979], ["La", 0.0755, 0.409, 0.6661], ["O", 0.4705, 0.4788, 0.9581], ["O", 0.2612, 0.4862, 0.9059], ["O", 0.8783, 0.9099, 0.7591], ["O", 0.7164, 0.5083, 0.6226], ["O", 0.8038, 0.6665, 0.9003], ["O", 0.3315, 0.7742, 0.7383], ["O", 0.6311, 0.5242, 0.6902], ["O", 0.5032, 0.9898, 0.6322], ["La", 0.0758, 0.0426, 0.7256], ["O", 0.1954, 0.8623, 0.9624], ["O", 0.1529, 0.0095, 0.9117], ["La", 0.2133, 0.8006, 0.8462], ["O", 0.2726, 0.1163, 0.6968], ["O", 0.7019, 0.6761, 0.8073], ["O", 0.5231, 0.0487, 0.6884], ["La", 0.3358, 0.9572, 0.9227], ["O", 0.2887, 0.5502, 0.7926], ["La", 0.4605, 0.6713, 0.9309], ["O", 0.75, 0.0384, 0.8256], ["O", 0.152, 0.3093, 0.9609], ["La", 0.5157, 0.7262, 0.7988], ["O", 0.156, 0.9255, 0.7576], ["O", 0.8247, 0.4164, 0.9174], ["O", 0.0156, 0.1334, 0.6842], ["O", 0.951, 0.7805, 0.7031], ["O", 0.8187, 0.1794, 0.6356], ["La", 0.897, 0.5047, 0.8722], ["La", 0.7379, 0.6957, 0.7278], ["La", 0.8969, 0.6049, 0.6641], ["O", 0.0008, 0.5492, 0.9646], ["O", 0.1159, 0.6394, 0.6851], ["La", 0.6329, 0.4689, 0.9274], ["O", 0.5821, 0.9385, 0.7729], ["O", 0.3018, 0.6471, 0.9605], ["O", 0.4431, 0.1617, 0.8039], ["O", 0.2393, 0.2616, 0.7502], ["O", 0.829, 0.1744, 0.959], ["O", 0.415, 0.3948, 0.8232], ["La", 0.0544, 0.474, 0.7982], ["O", 0.4223, 0.8667, 0.8227], ["O", 0.3204, 0.4692, 0.6941], ["La", 0.8413, 0.9881, 0.9319], ["O", 0.4121, 0.2072, 0.6314], ["La", 0.2854, 0.5152, 0.7415], ["La", 0.3496, 0.9304, 0.7802], ["O", 0.3874, 0.9961, 0.8708], ["La", 0.9553, 0.7885, 0.7946], ["La", 0.836, 0.0825, 0.7788], ["O", 0.995, 0.2084, 0.9085], ["La", 0.2319, 0.2506, 0.9202], ["La", 0.6208, 0.2077, 0.6546], ["La", 0.6787, 0.1769, 0.923], ["La", 0.8027, 0.346, 0.7347], ["O", 0.6325, 0.7992, 0.6944], ["O", 0.5485, 0.9141, 0.912], ["La", 0.4317, 0.2348, 0.8633], ["O", 0.1823, 0.33, 0.6341], ["O", 0.0447, 0.2359, 0.8091], ["La", 0.3176, 0.836, 0.6617], ["O", 0.6757, 0.4027, 0.8426], ["O", 0.4916, 0.4558, 0.887], ["O", 0.9815, 0.9569, 0.9605], ["O", 0.7858, 0.1315, 0.7332], ["O", 0.5211, 0.5618, 0.7551], ["O", 0.6537, 0.8204, 0.9599], ["O", 0.9943, 0.5056, 0.6325], ["La", 0.2962, 0.4705, 0.8569], ["O", 0.9708, 0.9806, 0.6323], ["La", 0.5701, 0.9351, 0.723], ["La", 0.65, 0.1876, 0.8217], ["La", 0.6762, 0.6252, 0.8566], ["La", 0.6036, 0.4435, 0.7883], ["La", 0.2323, 0.1989, 0.8005], ["O", 0.8098, 0.3003, 0.7878], ["La", 0.0622, 0.4277, 0.9352], ["O", 0.3374, 0.6611, 0.6365], ["O", 0.6617, 0.7907, 0.6322], ["O", 0.1647, 0.8605, 0.6345], ["La", 0.5075, 0.6061, 0.6625], ["O", 0.0642, 0.4644, 0.8498], ["O", 0.0551, 0.4776, 0.7463], ["La", 0.945, 0.1838, 0.8582], ["O", 0.5069, 0.0709, 0.9612], ["O", 0.8272, 0.9421, 0.8779], ["O", 0.1371, 0.9738, 0.8265], ["O", 0.5838, 0.3164, 0.7468], ["La", 0.1863, 0.1254, 0.6531], ["O", 0.8514, 0.601, 0.7584], ["La", 0.0894, 0.706, 0.7318], ["O", 0.7401, 0.1947, 0.8715], ["O", 0.1101, 0.7251, 0.8943], ["O", 0.2045, 0.2233, 0.8669]]}, "definitions": "The barrier for holes is the channel's valence edge less the insulator's, and that for electrons is the insulator's conduction edge less the channel's. By our own rule, the glass's valence edge passes over one filled level for every 20 anions, which in oxides usually puts it 0.2 to 0.7 eV under the highest, and with nitrogen can put it further. Its conduction edge passes over up to as many empty levels that are spread over fewer than ten atoms.", "notes_on_the_results": {"known_limit": "Against 12 measured cases on GaN and SiC, ten of this method's conduction edges were within about 0.8 eV, as often high as low. MgO's was about 3 eV too low, and that of an oxide of Al and Ti 1.5 eV too high. So a change in the barrier for electrons between insulators was no better than predicting none. "}, "run_times": ["r²SCAN and HSE06 on the channel's crystal (4 atoms): 11 s on 16 vCPUs (Intel Xeon).", "melt, quench and vibrations of the glass with PET-MAD, 6 runs (90 atoms): 837 to 2,904 s each on 4 vCPUs (AMD EPYC, Intel Xeon).", "r²SCAN relaxation of the glass in the DFT code, 6 runs (90 atoms): 275 to 450 s each on 16 vCPUs (AMD EPYC, Intel Xeon).", "levels of the glass in the DFT code, once with HSE06 and twice with dielectric-dependent PBE0, 6 runs (90 atoms): 260 to 976 s each on 16 vCPUs (AMD EPYC, Intel Xeon).", "melt and quench of the insulator on the channel with PET-MAD, 10 runs (272 atoms): 720 to 1,676 s each on 16 vCPUs (AMD EPYC, Intel Xeon).", "r²SCAN relaxation of the stack in the DFT code, 10 runs (362 atoms): 580 to 2,329 s each on 16 vCPUs (AMD EPYC, Intel Xeon)."]}